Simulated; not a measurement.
{"film": "amorphous InGaZnO₄ of low density (5.53 g/cm³)", "defect": "one N in place of an O", "series": "N atoms in place of O in amorphous InGaZnO₄ of low density (5.53 g/cm³), from site to site", "method": "Plane-wave PAW DFT in our DFT code, at the one k-point (¼, ¼, ¼) and at the film's own fixed lattice. r²SCAN found the structures, with the middle of a smooth cutoff at 330 eV in the searches and then at 540 eV. HSE06, DD-PBE0 and HISS are single points at those structures, at 510 eV. DD-PBE0 has 1/ε∞ = 0.292 of exact exchange, by the film's calculated ε∞, and HISS is a double range-separated hybrid. An even number of electrons was relaxed without spin, and then tested for a lower magnetic state in r²SCAN, but not in the hybrids. \"HSE06, relaxed\" is no single point, but has each structure converged again in HSE06. At each charge DFT relaxed starting structures about the site. Where a first round of those gave a form of the wanted sort, with an even number of electrons, a learned potential proposed more. The lowest form of that sort was taken, which needn't be the lowest in the cell. Where hops were searched, it then settled, step by step, into any lower minimum that it reaches with its charge kept, either over less than 0.2 eV or, if that minimum is no hop away, by a way no higher than its lowest hop. The film wasn't annealed about it. At −1 it's the ion N³⁻ at the chosen O's site, or within 2.5 Å of it. At 0 that N has one hole, and at +1 it's bonded to a neighbouring O, wherever the two then lie. A lone N with two holes, or one that is bonded to several O, wasn't searched. A single hole counts as trapped if two atoms have at least 0.45 of its spin in r²SCAN, by Hirshfeld's moments. r²SCAN tends to spread a hole, and to distort the film too little about it. It may find none where a hybrid would, and the hybrids' single points may bind one too weakly. That, or a missed form, would make the correlation energy U too low. A formation energy has the Fermi level at the same method's conduction edge, counts N from ½N₂ and O from ½O₂ at rest, and has Kumagai and Oba's correction for a charge's images. A level (q/q′) is the Fermi level at which those charges' lowest forms tie. Unless they say otherwise, levels are counted from the same method's conduction edge in the perfect cell, with its atoms at rest, so a positive one is in the band. The valence edge is that cell's highest filled level, and a level under it means that the holes would rather be in the band. Two charges' forms may lie at different places, and what is calculated from both then includes the energy of that move. The edges are from a 2×2×2 mesh through Γ. Electrons that spread over more than a quarter of the atoms are the band's, and give no value. Atoms' charges and spins, lengths and harmonic wavenumbers are r²SCAN's, the last with all but the defect's own atoms held. A free energy adds the ideal gases, those atoms' modes and an O₂'s spin states, less the chosen O's three modes for each O of the film that those atoms include or replace, and no other change in the film's vibrations or edges. To see whether the glass itself had relaxed, each of r²SCAN's forms was undone and relaxed, which can miss a gain. A form one hop away wasn't, and may include one. It's the end of a hop that was recorded, and others may end lower. In, Ga and Zn count as bonded to O, F or N within 2.65, 2.35 and 2.5 Å, and to Cl within 0.35 more. Two anions are bonded within 2.1 Å, or 2.3 with Cl. A metal's count of O leaves out an added O₂. Its bond to O is broken or made if it passes that length by 0.15 Å on both sides. Coordinates are in Å from the middle of the defect's anions, or from the O that has most of a lone hole, as are a form's distances to the chosen site and to other forms. The film's change leaves out any atom that is added or taken out, with its bonds.", "film's_making": "The film is modelled by 8 cubic, periodic and stoichiometric cells of 168 atoms, with no surface and no hydrogen of their own. A learned potential cooled each from a melt, at 10 K/ps from 1,900 to 700 K, in a swollen box that it then released, which left it less dense, with wider voids. r²SCAN relaxed the cells to zero pressure, though a cube keeps a shear stress of about 1 GPa, and aged them: it put a vacancy (neutral, and +2) or a proton at each O, or a hydride beside each metal atom, relaxed, undid that and relaxed again, and kept any form that was over 0.04 eV lower with no O–O or metal–metal bond. A wider search can still find lower ones. A sputtered or ALD film isn't made so, and its structure may differ.", "known_errors": "At 30 sites of ten such defects in three compositions, r²SCAN's search was repeated with up to twice the starts and other random shakes. Of their 55 forms, 51 kept their energy within 0.05 eV. The other four differed by 0.3 to 0.5 eV (20 to 35% of r²SCAN's mean gap), two each way, so a search can miss a lower form. In cells four times as large, relaxed again in r²SCAN at the lower cutoff and with no new search, 55 formation energies moved by 0.13 eV, and 39 levels by 0.12 (root mean squares; both about 9% of that gap). Those of charged added O, of two holes and of two trapped electrons moved by up to 0.5. At the same structures, 16 r²SCAN levels differed in VASP by 0.04 eV, and 47 formation energies by 0.08 (root mean squares; 3 and 6% of that gap). From each method's conduction edge, 27 two-electron levels of added O, and of N, F or Cl in an O's place, lay on average 0.60 eV higher in r²SCAN than in the RPA with G₀W₀'s edge, and 0.42 higher in HSE06 (20 and 14% of G₀W₀'s gap). DD-PBE0's and HISS's differed from the RPA's by 2 and 4% of it (root mean squares).", "lab_check": "No energy or level of this defect in an amorphous film was compared with a measurement, so those and their trends with composition are unchecked. In crystals, the enthalpies of making Zn₃N₂, GaN and InN from their metals' oxides and N₂, with O₂ given off, were compared with measured ones, at 298 K and with r²SCAN's harmonic modes. HSE06's were 8% too low (0.39 eV for each N; a root mean square), which misses our bar of 0.2 eV, DD-PBE0's 8%, r²SCAN's 6% and HISS's 3%. HSE06's changes between metals were off by 22% of the measured changes, within our bar of 50%. In crystalline ZnO, the (0/−1) level's depth under the conduction edge was compared with a measured optical threshold. HSE06's was 45% too shallow (0.95 eV), which misses our bar of 0.3 eV, r²SCAN's 72%, DD-PBE0's 30% and HISS's 27%, though a threshold can overstate a level's depth. There HSE06 puts most of the neutral form's hole on N, as is observed. The level's change between oxides is unchecked. HSE06's gap of amorphous InGaZnO₄ is 21% under measured ones, and DD-PBE0's and HISS's are 8 to 9% over.", "cell": {"atoms": "In24 Ga24 Zn24 O96", "side_Å": 13.09, "film's_density_g/cm³": 5.53}, "site": "cell 5, site 152 (In2Zn2), an O that was chosen at random, apart from its cell's others", "that_O_in_the_perfect_film": {"its_metals_(and_how_many_O_each_has)": "Zn at 2.07 Å (4 O), In at 2.09 Å (5 O), In at 2.15 Å (5 O), Zn at 2.17 Å (5 O)", "Bader_charge_e": -1.28, "electron's_potential_energy_over_the_mean_at_O_eV": 0.23, "atoms_within_3.5_Å_of_it_xyz": "O 0.00 0.00 0.00; Zn 0.17 2.04 -0.31; In -1.00 -0.21 1.82; In 2.12 -0.14 -0.29; Zn -0.50 -2.06 -0.48; O 1.85 1.90 0.53; O -1.08 -1.26 -2.15; O 1.64 -2.33 -0.22; O -1.77 -2.14 1.29; O 0.51 2.12 -2.26; O -2.79 0.86 1.29; O 0.52 -1.59 2.78; O 2.84 -0.41 1.68; O -0.16 1.03 3.19"}, "cell's_gap_eV": {"r²SCAN": 1.24, "HSE06": 2.42, "DD-PBE0": 3.53, "HISS": 3.3, "HSE06, relaxed": 2.49}, "calculated_static_permittivity_in_the_correction": 11.0, "charges": [{"charge": "+1", "starting_structures": "33", "it_is": "N bonded to an O", "bonds": ["O–N at 1.583 Å"], "its_anions": [{"atom": "O", "its_metals_(and_how_many_O_each_has)": "Ga at 1.99 Å (4 O), Zn at 2.09 Å (4 O), Zn at 2.12 Å (4 O)", "Bader_charge_e": -0.93}, {"atom": "N", "its_metals_(and_how_many_O_each_has)": "Zn at 2.13 Å (3 O), In at 2.22 Å (4 O), In at 2.27 Å (4 O), Zn at 2.44 Å (4 O)", "Bader_charge_e": -0.87}], "from_the_chosen_site_Å": 1.29, "film's_change": {"furthest_move": "O by 0.69 Å", "move_over_0.5_Å": "2 O and 1 Zn"}, "atoms_within_3.5_Å_xyz": "O -0.40 -0.44 -0.53; N 0.40 0.44 0.53; Zn 0.08 -1.96 0.87; Zn -2.12 0.33 -1.42; Ga 0.13 -1.54 -2.10; In -0.45 0.31 2.63; Zn 0.67 2.55 0.53; In 2.61 0.25 0.63; O 2.09 -1.98 0.81; O -1.28 -1.65 2.33; O 1.00 2.76 -1.37; O -2.44 2.06 -0.64", "its_own_atoms'_wavenumbers_cm⁻¹": [649, 532, 421, 379, 338, 307], "formation_energy_eV": {"r²SCAN": 5.54, "HSE06": 5.77, "DD-PBE0": 6.3, "HISS": 6.45, "HSE06, relaxed": 5.78}, "of_which_the_images'_correction_in_r²SCAN_eV": 0.14, "to_add_for_a_free_energy_eV": {"against": "1 bar of N₂ and 0.2 bar of O₂"}}, {"charge": "0", "starting_structures": "7, of which 1 shared their charge with a band, or had no bond to hold it", "its_anions": [{"atom": "N", "its_metals_(and_how_many_O_each_has)": "Zn at 2.02 Å (3 O), In at 2.15 Å (4 O), In at 2.17 Å (4 O), Zn at 2.21 Å (4 O)", "Bader_charge_e": -1.16, "spin": 0.71}], "atoms_with_at_least_0.1_of_the_hole's_spin": [{"atom": "N", "its_metals_(and_how_many_O_each_has)": "Zn at 2.02 Å (3 O), In at 2.15 Å (4 O), In at 2.17 Å (4 O), Zn at 2.21 Å (4 O)", "Bader_charge_e": -1.16, "spin": 0.71, "is_the_defect's_own_atom": true}], "from_the_chosen_site_Å": 0.07, "film's_change": {"furthest_move": "O by 0.10 Å"}, "atoms_within_3.5_Å_xyz": "N 0.00 0.00 0.00; Zn 0.15 1.99 -0.29; In -1.05 -0.24 1.87; In 2.14 -0.19 -0.28; Zn -0.47 -2.13 -0.34; O -1.08 -1.25 -1.98; O 1.83 1.87 0.61; O 1.66 -2.40 -0.16; O 0.50 2.15 -2.23; O -1.79 -2.20 1.38; O -2.83 0.85 1.37; O 0.52 -1.62 2.83; O 2.83 -0.44 1.70; O -0.17 0.99 3.23", "formation_energy_eV": {"r²SCAN": 4.41, "HSE06": 4.5, "DD-PBE0": 4.51, "HISS": 4.6, "HSE06, relaxed": 4.49}}, {"charge": "−1", "starting_structures": "22", "it_is": "a nitride ion", "its_anions": [{"atom": "N", "its_metals_(and_how_many_O_each_has)": "Zn at 1.97 Å (3 O), Zn at 2.00 Å (4 O), In at 2.08 Å (4 O), In at 2.12 Å (4 O)", "Bader_charge_e": -1.5}], "from_the_chosen_site_Å": 0.14, "film's_change": {"furthest_move": "Zn by 0.19 Å"}, "atoms_within_3.5_Å_xyz": "N 0.00 0.00 0.00; Zn 0.14 1.95 -0.27; Zn -0.45 -1.89 -0.47; In -0.91 -0.14 1.87; In 2.11 -0.09 -0.18; O -1.12 -1.23 -2.20; O 1.84 2.03 0.66; O 1.75 -2.33 -0.10; O -1.79 -2.10 1.52; O 0.54 2.24 -2.20; O -2.77 0.96 1.43; O 0.57 -1.54 2.95; O 2.86 -0.33 1.80; O -0.14 1.09 3.32", "its_own_atoms'_wavenumbers_cm⁻¹": [636, 573, 426], "highest_filled_Kohn–Sham_level,_where_it's_over_the_valence_edge_and_lies_at_the_defect,_from_the_conduction_edge_eV": {"r²SCAN": -0.32, "HSE06": -1.22, "DD-PBE0": -2.26, "HISS": -1.94, "HSE06, relaxed": -1.29}, "formation_energy_eV": {"r²SCAN": 4.24, "HSE06": 4.01, "DD-PBE0": 3.59, "HISS": 3.87, "HSE06, relaxed": 3.97}, "of_which_the_images'_correction_in_r²SCAN_eV": 0.14, "to_add_for_a_free_energy_eV": {"against": "1 bar of N₂ and 0.2 bar of O₂", "100 °C": -0.05}}], "between_the_charges'_forms_in_r²SCAN_Å": {"+1 and 0": 1.2, "+1 and −1": 1.1, "0 and −1": 0.1}, "levels_from_the_conduction_edge_eV": {"(+1/−1)": {"r²SCAN": -0.65, "HSE06": -0.88, "DD-PBE0": -1.36, "HISS": -1.29, "HSE06, relaxed": -0.91}, "(+1/0)": {"r²SCAN": -1.13, "HSE06": -1.27, "DD-PBE0": -1.79, "HISS": -1.85, "HSE06, relaxed": -1.3}, "(0/−1)": {"r²SCAN": -0.16, "HSE06": -0.48, "DD-PBE0": -0.92, "HISS": -0.73, "HSE06, relaxed": -0.52}}, "those_levels_over_the_valence_edge_eV": {"(+1/−1)": {"r²SCAN": 0.6, "HSE06": 1.54, "DD-PBE0": 2.18, "HISS": 2.01, "HSE06, relaxed": 1.59}, "(+1/0)": {"r²SCAN": 0.11, "HSE06": 1.15, "DD-PBE0": 1.74, "HISS": 1.45, "HSE06, relaxed": 1.2}, "(0/−1)": {"r²SCAN": 1.08, "HSE06": 1.94, "DD-PBE0": 2.62, "HISS": 2.57, "HSE06, relaxed": 1.98}}, "correlation_energy_U,_the_second_electron's_level_less_the_first's_eV": {"r²SCAN": 0.96, "HSE06": 0.79, "DD-PBE0": 0.88, "HISS": 1.12, "HSE06, relaxed": 0.78}, "stablest_of_these_charges_at_the_conduction_edge,_before_any_hop": {"r²SCAN": "−1", "HSE06": "−1", "DD-PBE0": "−1", "HISS": "−1", "HSE06, relaxed": "−1"}, "those_methods_agree_on_it": true, "formation_energy_of_this_site's_bare_vacancy,_before_any_settling_elsewhere,_by_charge_eV": {"+2": {"r²SCAN": 3.12, "HSE06": 3.48, "DD-PBE0": 4.5, "HISS": 4.65, "HSE06, relaxed": 3.55}, "0": {"r²SCAN": 3.41, "HSE06": 3.2, "DD-PBE0": 3.29, "HISS": 3.63, "HSE06, relaxed": 3.19}}, "energy_of_filling_it_from_½N₂,_with_electrons_at_the_conduction_edge_eV": {"from charge 0 to −1": {"r²SCAN": 0.84, "HSE06": 0.81, "DD-PBE0": 0.3, "HISS": 0.23, "HSE06, relaxed": 0.78}, "from charge +2 to −1": {"r²SCAN": 1.12, "HSE06": 0.53, "DD-PBE0": -0.91, "HISS": -0.79, "HSE06, relaxed": 0.42}}, "note_on_the_runs": "A run of rough relaxations has up to four, with the time of all and the steps of the longest.", "run_times": ["rough r²SCAN relaxations of a search, in our DFT code, 25 runs (168 atoms): 64 to 1,992 s each on 4 vCPUs (AMD EPYC, Intel Xeon).", "relaxations with a learned potential, and not DFT, 2 runs (168 atoms): 6 s each on one shared H100.", "r²SCAN relaxation and single point, in our DFT code, 4 runs (168 atoms): 224 to 637 s each on 8 vCPUs (AMD EPYC, Intel Xeon).", "single points in HSE06, DD-PBE0, HISS, with the search for lower states, in our DFT code, 3 runs (168 atoms): 44 to 114 s each on one H100.", "HSE06 relaxation and single point, in our DFT code, 3 runs (168 atoms): 28 to 46 s each on one H100.", "r²SCAN force constants by finite differences, in our DFT code, 3 runs (168 atoms): 208 to 1,156 s each on 8 vCPUs (AMD EPYC, Intel Xeon).", "the molecule N₂ in each method, with its modes, in our DFT code (2 atoms): 175 s on 8 vCPUs (AMD EPYC).", "the molecule O₂ in each method, in our DFT code (2 atoms): 229 s on 8 vCPUs (AMD EPYC).", "rough r²SCAN relaxations of a search, in our DFT code (168 atoms): 53 s on 8 vCPUs (AMD EPYC).", "single points in HSE06, DD-PBE0, HISS, with the search for lower states, in our DFT code (168 atoms): 41 s on one H200.", "HSE06 relaxation and single point, in our DFT code (168 atoms): 25 s on one H200.", "single points in r²SCAN, HSE06, DD-PBE0, HISS, with the search for lower states, in our DFT code (168 atoms): 127 s on one H200.", "single points in HSE06, with the search for lower states, in our DFT code (168 atoms): 36 s on one H200."]}